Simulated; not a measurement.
{"formula": "Cu2CoGa", "space_group": "P4/mmm", "property": "magnetocrystalline anisotropy and orbital moments", "method": {"name": "r²SCAN with spin–orbit coupling, in the projected form, by second variation, summed by tetrahedra", "program": "dft", "known_error": "On 20 ferromagnetic metals in our tests, given their measured structures and orders, it had the measured easy direction for 16 and the anisotropy constant within a factor of two for 10, but another order can reverse its sign. r²SCAN has no unique form for spins that can tilt. On 60 random magnets with small cells, in the DFT code but with smearing, older PAW data and coarser k-meshes, the spin–orbit part in its multicollinear form, which we trust less, differed from the projected form's by a median of 21%, and had the other sign for 6. In the projected form, second variation came within 10% of self-consistent runs for 56 of the 58 of those that had both."}, "notes": ["The anisotropy field is 2K/M, the magnetic hardness is √(K/μ₀M²), and the bound on the energy product is for a coercivity as large as that field.", "The anisotropy is for 0 K, and includes the dipolar energy. We haven't tested the orbital moments against measurements.", "The remaining notes are on the crystal's structure and ground state.", "r²SCAN puts the magnetic metals Cr, Fe and Co too low in energy beside many of their compounds, so one that has been made can seem unstable, most of all where that element is among its competing phases.", "r²SCAN can give a metal moments that are too large, or that the real one lacks, and can choose the wrong order."], "values": {"anisotropy_constant_MJ_per_m3": 0.74, "anisotropy_energy_meV_per_magnetic_atom": 0.22, "easy_axis": "c", "direction_is_clear_of_the_k_point_error": true, "anisotropy_field_T": 4.5, "magnetic_hardness_parameter": 2.33, "bound_on_the_energy_product_kJ_per_m3": 34, "spin_magnetisation_T": 0.41, "orbital_moments_μB": {"spins along c": {"Co": 0.065}, "spins along a": {"Co": 0.067}}}, "structure": {"cell": {"a": 3.587, "c": 3.737}, "sites": [["Cu", "2e", 0, 0.5, 0.5], ["Co", "1a", 0, 0, 0], ["Ga", "1c", 0.5, 0.5, 0]], "relaxed_in": "r²SCAN", "starting_structure": "a calculated one from the Alexandria database"}, "ground_state": {"method": "r²SCAN", "program": "dft", "energy_above_hull_meV_per_atom": 53, "magnetic_order": "ferromagnetic"}, "notes_on_the_results": {"notes": ["Spin–orbit coupling is added to the collinear state by second variation. In r²SCAN the spin moments within atomic spheres are Co 1.74 μB.", "The easy axis is c. Spins at right angles to it, along a, cost 0.221 meV per magnetic atom more, so K = 0.74 MJ/m³, to within about 0.02 from the k-points and how they are summed.", "In meV per magnetic atom, the energy along a less that along c is made of +0.212 from spin–orbit coupling in second variation with smearing, +0.011 from removing the smearing and −0.001 from the dipolar fields between the atoms (without a sample's shape). Half the change in each element's spin–orbit energy is Cu −0.024, Co +0.153, Ga +0.080. That splits what two elements cause together equally between them, and would add up to the first part if second order were exact.", "Orbital moments are means over a site's atoms, projected on orthogonalised (Löwdin) atomic orbitals, in second variation, and positive where parallel to the atom's spin.", "The dipolar part is summed over the spin density of the run without spin–orbit coupling. It leaves out each atom's field on itself, taking an atom to be all the points that lie nearest to it.", "In its projected form, r²SCAN sees the spin density only along the direction that is being tested, so a tilt of the spins away from that direction has no exchange field.", "The finest k-mesh has 6,912 points. The directions' energies are summed on it by tetrahedra, which have no smearing but converge more slowly with the k-mesh. The density, the spin and orbital moments and the elements' shares have a Gaussian smearing of 0.1 eV. The PAW data and the cutoff, of 561 eV, are the defaults of the DFT code."]}, "run_times": {"this_property": ["r²SCAN single point (4 atoms, 864 k-points, spin-polarised): 12 s on 4 vCPUs (Intel Xeon).", "NumPy and SciPy, dipolar sum over the spin density: 1 s on 4 vCPUs (Intel Xeon).", "r²SCAN single point with force-theorem magnetic anisotropy, continued from the converged state (4 atoms, 864 k-points, 6,912-point k-mesh for the non-self-consistent bands, spin-polarised): 68 s on 4 vCPUs (Intel Xeon).", "Together these used 5.4 vCPU-minutes."]}}